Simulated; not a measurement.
{"formula": "GdMgGa", "space_group": "P-62m", "property": "magnetic moments under pressure", "method": {"name": "r²SCAN, from cells of slightly less and more volume with the shape and atoms relaxed, at 0 K", "program": "dft", "known_error": "In our tests of r²SCAN on three strongly magnetic metals, the net moment's fall with pressure was within 12% of the measured one in two of them, but three times too small in YFe₂, and in 29 crystals whose d ln m/d ln V was 1 or more, another meta-GGA found no magnetic order in half, and typically differed by a factor of two in the rest."}, "notes": ["The remaining notes are on the crystal's structure and ground state.", "A non-collinear magnetic order, of which none was calculated, may be lower.", "r²SCAN can choose the wrong magnetic order in a metal."], "caution": "The crystal's structure or ground state is in some doubt; see the notes after the results.", "values": {"log_moment_slope_with_log_volume": 0.04, "hydrostatic_bulk_modulus_GPa": 61.7}, "structure": {"cell": {"a": 7.325, "c": 4.449}, "sites": [["Gd", "3f", 0.4244, 0, 0], ["Mg", "3g", 0.7569, 0, 0.5], ["Ga", "1a", 0, 0, 0], ["Ga", "2d", "1/3", "2/3", 0.5]], "relaxed_in": "r²SCAN", "starting_structure": "a calculated one from the Materials Project"}, "ground_state": {"method": "r²SCAN", "program": "dft", "energy_above_hull_meV_per_atom": 0, "magnetic_order": "antiferromagnetic", "kind_of_order_is_decided_in_this_method": false}, "notes_on_the_results": {"notes": ["With 2% less and more volume (steps of 0.02 in ln V), and the shape and atoms relaxed, in the same magnetic order, the pressure changes by +1.28 and −1.19 GPa, which is a bulk modulus of 61.7 GPa. Each 1% of volume changes a by 0.35% and c by 0.30%.", "The integral of the spin density's size, which is 2.53 μB per atom, changes by −0.09% when squeezed and by +0.09% when stretched, so d ln m/d ln V is 0.04.", "The remaining notes are on the crystal's structure and ground state.", "The magnetic order is undecided, since the lowest states are too close to rank with confidence.", "In its magnetic order, a distortion shifts atoms by up to 0.01 Å, which is averaged out in the structure that is given."]}, "run_times": {"this_property": ["r²SCAN relaxation in a fixed cell, 6 runs (18 atoms, 210 k-points, spin-polarised): from 2.1 min (2 steps) to 3.8 min (4 steps) on 16 vCPUs (AMD EPYC), summing to 17 min."]}}